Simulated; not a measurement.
{"material": "amorphous SiO₂/largely crystalline HfO₂ with an oxide layer of 75% Ba and 25% Cs", "family": "dipole layers between amorphous silica and largely crystalline hafnia", "design": {"dopant": "Ba", "codopant": "Cs", "share": 25}, "added_cations_1e14_per_cm2": {"Ba": 5.44, "Cs": 1.81}, "method": "Learned potentials made this structure. NEP89 quenched the two films, and PET-MAD relaxed them, and then, with every mass set to 25 u, melted the middle of the stack at 5000 K, held it at 3200 K for 4.5 ps, cooled it to 1400 K in 9 ps and then to 100 K, and relaxed it. r²SCAN at 500 eV (PAW, Γ point, dipole correction) then relaxed it for up to 12 steps, towards 0.12 eV/Å. Atoms tagged 0 stayed where the potentials put them, and those tagged 2 moved as one body. The undoped stacks' and crystalline oxides' values were calculated beforehand in the DFT code, with the same PAW files. A threshold shift is the vacuum step of a blank, which is the same stack with a layer of HfO₂, less this stack's.", "check_against_measurements": "This method missed its check: for six elements, differences between mean shifts were 0.32 V off, where 0.25 was allowed and predicting no change gives 0.44. That supports a large change's direction, and not its size. The other quantities are unchecked. No measured shift was compared for Ba. No measured shift was compared for Cs.", "limits": "There is no silicon channel, gate metal or fixed charge, and the layer was put at the interface by hand. The potentials have no explicit long-range electrostatics. PET-MAD's energies favour large dipoles more than r²SCAN's do, so it probably exaggerates differences between layers. The slab's free faces can set its gap. The melt's height is fixed by an assumed volume for each oxide, which the added thickness mostly repeats.", "note": "This is one small glass. Its step scatters from glass to glass by 0.6 to 1.2 V, depending on the layer, so only the mean of many is a prediction. A state's shares are as the DFT code divides it among the atoms, and another division would give other shares.", "zero_of_the_shifts": "The blank only adds HfO₂ to HfO₂, which should shift nothing, yet its vacuum step lies 0.26 ± 0.05 V from that of the stack with no layer, for an unknown cause. So the zero of these shifts is unsure by about that much, and those from the blank were mostly more negative than the measured ones.", "threshold_shift_of_all_cells_V": {"mean": -1.542, "standard_error": 0.089, "cells": 127, "mean_from_the_stack_with_no_layer": -1.273}, "r2SCAN": {"vacuum_step_hafnia_less_silica_eV": 1.012, "slab_gap_eV": 2.852, "highest_filled_state_shares": {"O": 0.95, "Si": 0.0, "Hf": 0.04, "Ba": 0.0, "Cs": 0.0}, "lowest_empty_state_shares": {"O": 0.6, "Si": 0.12, "Hf": 0.0, "Ba": 0.23, "Cs": 0.04}, "threshold_shift_V": -2.582, "largest_force_left_eV_per_angstrom": 0.11, "dopants": {"Ba": {"effective_coordination_number": 4.39, "oxygen_bond_angstrom": 2.652, "share_of_its_oxygens_on_Si": 0.68, "share_of_its_oxygens_on_Hf": 0.39}, "Cs": {"effective_coordination_number": 5.02, "oxygen_bond_angstrom": 3.061, "share_of_its_oxygens_on_Si": 0.8, "share_of_its_oxygens_on_Hf": 0.4}}, "Si_O_Si_bridges": 42, "oxygens_on_one_Si": 12, "O_O_bonds": 0}, "structure_from_the_learned_potentials": {"cell_angstrom": [10.5, 10.5, 30.0], "elements": "O Si Si O O Si Si O O Si O O O O O O Si Si O O O O O Si O O O O O Si O O Si Si Si O O O O O Si O Si O O Si O Si O O O O O O Si Si Si O Si O Si O O O O O Si Si Si O O O O O O O Hf O O Hf Hf O Hf O Hf O O Hf O O O Hf O O Hf O Hf O O Hf O O O O Hf O O O Hf Hf O O O Hf O Hf O Hf O O O Hf O Hf O Hf O O O Hf O O Hf O O Hf O Hf O O O Hf O O Ba Ba O O Cs Ba O Cs Ba O O Ba O Ba O", "tags": "011101101001001000001100111100000101100011010011010001100011010011011000122121121211212112122221111211222212211222212111211221121211122122112122111111111111111", "positions_angstrom": [[3.617, 1.126, 7.408], [0.281, 1.316, 11.484], [6.576, 0.935, 14.211], [8.092, 0.735, 10.32], [2.63, 7.328, 5.582], [5.662, 6.023, 12.243], [3.292, 1.524, 11.429], [6.095, 4.151, 5.819], [6.115, 6.437, 10.674], [1.507, 3.139, 6.204], [9.418, 0.23, 6.035], [1.869, 8.335, 9.97], [2.141, 4.634, 5.965], [0.182, 6.115, 6.027], [6.217, 2.995, 10.226], [10.441, 2.784, 5.872], [6.279, 2.517, 6.009], [1.749, 6.162, 6.358], [7.219, 9.412, 6.887], [8.988, 1.961, 7.958], [3.941, 0.206, 12.042], [5.127, 0.958, 14.964], [2.459, 2.173, 5.308], [8.832, 9.543, 6.988], [6.308, 4.493, 12.369], [4.582, 8.507, 11.03], [1.009, 6.06, 17.188], [0.091, 3.89, 16.434], [9.32, 8.074, 6.592], [2.61, 7.685, 8.677], [4.846, 8.746, 6.348], [6.202, 2.205, 7.608], [6.778, 5.261, 6.809], [6.082, 8.476, 14.074], [9.443, 6.507, 6.963], [0.064, 1.568, 9.862], [6.494, 1.92, 12.834], [1.699, 2.822, 7.799], [9.465, 6.393, 8.595], [7.808, 2.2, 5.557], [1.02, 8.613, 11.365], [6.535, 7.163, 13.11], [3.26, 8.761, 6.125], [10.381, 7.563, 11.639], [5.09, 1.649, 5.292], [9.194, 1.832, 6.334], [3.092, 1.49, 9.836], [3.779, 9.113, 12.295], [9.324, 9.931, 8.487], [4.115, 5.998, 12.434], [3.969, 6.852, 8.991], [2.619, 8.9, 7.603], [6.53, 4.688, 8.309], [0.296, 10.135, 11.528], [5.852, 3.002, 11.842], [3.077, 2.262, 8.435], [6.088, 8.315, 7.254], [6.265, 6.781, 6.764], [10.099, 5.269, 17.222], [1.812, 1.766, 11.988], [3.602, 1.123, 5.777], [4.211, 2.806, 11.87], [8.343, 5.433, 6.464], [1.749, 6.509, 7.965], [4.491, 8.714, 13.677], [6.851, 9.857, 13.565], [5.746, 3.326, 8.686], [9.183, 0.906, 9.216], [5.121, 7.472, 9.93], [5.972, 8.356, 8.887], [3.092, 10.142, 5.275], [4.138, 3.494, 8.535], [3.511, 5.586, 17.696], [0.289, 7.898, 22.702], [0.338, 9.65, 24.657], [9.403, 9.809, 20.523], [1.704, 9.648, 23.182], [1.465, 6.097, 21.021], [1.218, 0.941, 18.982], [6.952, 2.641, 23.2], [10.371, 7.995, 20.484], [5.541, 0.896, 22.712], [2.207, 4.322, 16.713], [6.77, 2.635, 21.113], [9.544, 4.392, 24.292], [4.282, 5.924, 20.496], [8.396, 9.645, 24.722], [0.157, 4.389, 20.549], [9.422, 6.118, 20.801], [8.064, 4.391, 22.914], [2.751, 5.255, 15.123], [6.952, 6.142, 23.2], [3.139, 9.646, 24.716], [8.398, 6.145, 24.722], [1.703, 2.647, 23.179], [6.264, 9.604, 20.983], [5.471, 7.749, 20.501], [1.352, 7.95, 19.059], [9.18, 7.812, 18.873], [6.956, 9.643, 23.196], [1.49, 9.689, 21.007], [1.777, 4.248, 19.139], [5.582, 2.641, 24.672], [5.537, 4.391, 22.714], [1.702, 6.148, 23.182], [2.818, 7.898, 22.898], [6.802, 6.179, 21.074], [8.067, 7.893, 22.908], [9.542, 7.894, 24.292], [5.704, 4.387, 20.584], [6.526, 0.898, 18.715], [5.538, 7.887, 22.713], [8.397, 2.641, 24.725], [9.544, 0.895, 24.291], [5.583, 6.14, 24.673], [2.432, 9.69, 19.092], [0.287, 4.396, 22.7], [3.554, 1.288, 16.175], [3.768, 0.545, 19.764], [7.735, 1.358, 15.204], [0.34, 2.647, 24.658], [2.698, 2.403, 19.492], [2.819, 10.118, 17.007], [4.285, 4.395, 24.294], [5.582, 9.644, 24.663], [2.668, 6.307, 19.34], [9.707, 4.771, 18.757], [2.821, 0.896, 22.896], [9.577, 2.617, 20.288], [4.286, 7.894, 24.294], [6.495, 7.467, 18.856], [6.81, 4.53, 18.964], [0.011, 0.896, 20.663], [2.817, 4.4, 22.898], [0.338, 6.145, 24.658], [5.666, 1.008, 20.438], [0.292, 0.901, 22.7], [4.287, 0.894, 24.292], [3.838, 8.197, 19.339], [1.504, 2.617, 21.123], [8.069, 0.894, 22.905], [8.083, 6.172, 19.191], [3.14, 2.646, 24.709], [3.14, 6.148, 24.713], [8.189, 8.803, 11.006], [8.151, 2.668, 18.022], [2.334, 2.38, 15.193], [3.402, 2.692, 17.563], [0.016, 0.619, 14.873], [9.172, 4.332, 9.733], [6.149, 8.198, 15.611], [8.519, 4.253, 14.322], [2.182, 4.426, 13.052], [4.388, 2.904, 20.328], [9.879, 2.257, 12.361], [3.571, 7.513, 16.092], [8.646, 5.861, 16.878], [7.535, 9.305, 17.601], [2.239, 8.689, 12.475]]}, "structure_after_r2SCAN": {"cell_angstrom": [10.5, 10.5, 30.0], "elements": "O Si Si O O Si Si O O Si O O O O O O Si Si O O O O O Si O O O O O Si O O Si Si Si O O O O O Si O Si O O Si O Si O O O O O O Si Si Si O Si O Si O O O O O Si Si Si O O O O O O O Hf O O Hf Hf O Hf O Hf O O Hf O O O Hf O O Hf O Hf O O Hf O O O O Hf O O O Hf Hf O O O Hf O Hf O Hf O O O Hf O Hf O Hf O O O Hf O O Hf O O Hf O Hf O O O Hf O O Ba Ba O O Cs Ba O Cs Ba O O Ba O Ba O", "tags": "011101101001001000001100111100000101100011010011010001100011010011011000122121121211212112122221111211222212211222212111211221121211122122112122111111111111111", "positions_angstrom": [[3.617, 1.126, 7.408], [0.295, 1.324, 11.469], [6.676, 0.857, 14.123], [8.099, 0.779, 10.303], [2.63, 7.328, 5.582], [5.669, 5.975, 12.198], [3.297, 1.499, 11.434], [6.095, 4.151, 5.819], [6.16, 6.427, 10.641], [1.507, 3.139, 6.204], [9.418, 0.23, 6.035], [1.856, 8.328, 9.958], [2.141, 4.634, 5.965], [0.182, 6.115, 6.027], [6.228, 2.981, 10.206], [10.441, 2.784, 5.872], [6.279, 2.517, 6.009], [1.749, 6.162, 6.358], [7.219, 9.412, 6.887], [8.988, 1.961, 7.958], [3.895, 0.155, 12.036], [5.25, 0.894, 14.888], [2.459, 2.173, 5.308], [8.832, 9.543, 6.988], [6.341, 4.458, 12.332], [4.585, 8.477, 11.034], [1.173, 5.963, 17.184], [0.282, 3.817, 16.349], [9.32, 8.074, 6.592], [2.61, 7.685, 8.677], [4.846, 8.746, 6.348], [6.202, 2.205, 7.608], [6.778, 5.261, 6.809], [6.107, 8.443, 14.03], [9.443, 6.507, 6.963], [0.098, 1.537, 9.836], [6.568, 1.871, 12.769], [1.699, 2.822, 7.799], [9.465, 6.393, 8.595], [7.808, 2.2, 5.557], [1.003, 8.606, 11.355], [6.515, 7.105, 13.085], [3.26, 8.761, 6.125], [10.333, 7.58, 11.59], [5.09, 1.649, 5.292], [9.194, 1.832, 6.334], [3.109, 1.49, 9.834], [3.766, 9.06, 12.306], [9.324, 9.931, 8.487], [4.115, 5.928, 12.292], [3.969, 6.852, 8.991], [2.619, 8.9, 7.603], [6.53, 4.688, 8.309], [0.315, 10.144, 11.53], [5.879, 2.96, 11.829], [3.077, 2.262, 8.435], [6.088, 8.315, 7.254], [6.265, 6.781, 6.764], [10.259, 5.171, 17.172], [1.817, 1.776, 11.974], [3.602, 1.123, 5.777], [4.244, 2.755, 11.878], [8.343, 5.433, 6.464], [1.749, 6.509, 7.965], [4.498, 8.662, 13.679], [6.859, 9.794, 13.42], [5.746, 3.326, 8.686], [9.203, 0.912, 9.21], [5.131, 7.456, 9.933], [5.972, 8.356, 8.887], [3.092, 10.142, 5.275], [4.138, 3.494, 8.535], [3.692, 5.472, 17.73], [0.416, 7.786, 22.658], [0.465, 9.537, 24.613], [9.545, 9.7, 20.418], [1.831, 9.535, 23.138], [1.587, 5.992, 20.977], [1.344, 0.832, 18.927], [7.08, 2.529, 23.157], [10.519, 7.874, 20.45], [5.668, 0.784, 22.668], [2.392, 4.255, 16.734], [6.904, 2.53, 21.047], [9.672, 4.28, 24.249], [4.425, 5.838, 20.488], [8.524, 9.533, 24.678], [0.29, 4.269, 20.506], [9.557, 5.983, 20.764], [8.191, 4.278, 22.87], [3.018, 5.181, 15.156], [7.08, 6.03, 23.156], [3.266, 9.534, 24.673], [8.526, 6.033, 24.678], [1.831, 2.534, 23.136], [6.391, 9.496, 20.929], [5.619, 7.647, 20.457], [1.499, 7.857, 19.023], [9.346, 7.663, 18.831], [7.083, 9.531, 23.152], [1.619, 9.585, 20.958], [1.914, 4.138, 19.099], [5.71, 2.529, 24.629], [5.664, 4.278, 22.67], [1.83, 6.036, 23.138], [2.946, 7.786, 22.854], [6.946, 6.075, 21.011], [8.194, 7.781, 22.865], [9.67, 7.782, 24.248], [5.834, 4.276, 20.552], [6.654, 0.768, 18.69], [5.666, 7.774, 22.67], [8.524, 2.528, 24.682], [9.672, 0.782, 24.247], [5.71, 6.027, 24.629], [2.564, 9.597, 19.063], [0.414, 4.284, 22.657], [3.699, 1.2, 16.127], [3.892, 0.441, 19.743], [7.876, 1.224, 15.076], [0.467, 2.535, 24.614], [2.829, 2.294, 19.458], [2.972, 10.043, 16.958], [4.413, 4.283, 24.251], [5.709, 9.531, 24.619], [2.814, 6.218, 19.354], [9.837, 4.647, 18.69], [2.948, 0.783, 22.852], [9.713, 2.504, 20.254], [4.413, 7.782, 24.251], [6.648, 7.374, 18.805], [6.93, 4.433, 18.909], [0.149, 0.781, 20.629], [2.944, 4.287, 22.854], [0.466, 6.033, 24.615], [5.785, 0.901, 20.415], [0.419, 0.789, 22.656], [4.414, 0.782, 24.249], [3.987, 8.096, 19.276], [1.638, 2.501, 21.071], [8.197, 0.781, 22.862], [8.216, 6.056, 19.173], [3.267, 2.534, 24.665], [3.267, 6.036, 24.67], [8.152, 8.877, 11.091], [8.268, 2.558, 18.064], [2.505, 2.276, 15.103], [3.542, 2.586, 17.518], [0.15, 0.618, 14.999], [9.055, 4.392, 9.911], [6.28, 8.225, 15.563], [8.496, 4.166, 14.397], [2.235, 4.357, 13.165], [4.518, 2.805, 20.276], [9.88, 2.316, 12.278], [3.819, 7.441, 16.231], [8.828, 5.774, 16.775], [7.759, 9.206, 17.622], [2.225, 8.627, 12.46]]}, "run_times": ["melt and quench of 2 cells with the learned potential PET-MAD, 64 runs (159 atoms): 1,975 to 6,452 s each on 4 vCPUs (AMD EPYC, Intel Xeon).", "r²SCAN relaxation, 127 runs (159 atoms): 155 to 1,009 s each on 16 vCPUs (AMD EPYC, Intel Xeon).", "HSE06 single point, 4 runs (159 atoms): 439 to 896 s each on 16 vCPUs (AMD EPYC, Intel Xeon).", "r²SCAN relaxation (159 atoms): 468 s on 16 vCPUs (AMD EPYC)."]}